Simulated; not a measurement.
{"formula": "Zr3Cu4Ge6", "space_group": "I4/mmm", "property": "Bader charges", "method": {"name": "r²SCAN, with Bader's analysis of the density", "program": "our DFT code", "known_error": "In our tests on over 100 crystals, our DFT code's and VASP's mean charges of an element differed by 0.01 e in the median, and by about 0.3 e at most, in perchlorates, where our DFT code's match a calculation with all the electrons."}, "notes": ["Sites are numbered by element in the order of the structure's list, and are given only where an element's atoms differ by 0.05 e or more.", "A Bader charge is not an oxidation state: in a salt it's usually smaller, and in an alloy it also counts how the atoms share the space.", "Our own script averages the atoms' charges, and gives any maximum of the density on a bond between two like atoms of a non-metal or metalloid to those atoms.", "Electrons between the atoms, as in an electride, count as an atom's unless the density has a maximum there."], "values": {"mean_charges_e": {"Zr": 1.53, "Cu": -0.13, "Ge": -0.68}, "charges_of_unlike_sites_e": {"Ge1": -0.57, "Ge2": -0.79, "Ge3": -0.66}, "mean_basin_volumes_Å3": {"Zr": 14.6, "Cu": 12.8, "Ge": 18.9}}, "structure": {"cell": {"a": 3.793, "c": 28.989}, "sites": [["Zr", "2a", 0, 0, 0], ["Zr", "4e", 0, 0, 0.3254], ["Cu", "8g", 0, 0.5, 0.091], ["Ge", "4d", 0, 0.5, 0.25], ["Ge", "4e", 0, 0, 0.1461], ["Ge", "4e", 0, 0, 0.4584]], "relaxed_in": "r²SCAN", "starting_structure": "a calculated one, made by putting other elements into a structure from the Materials Project or the Crystallography Open Database and relaxing it with the learned potential PET-OMat"}, "ground_state": {"method": "r²SCAN", "program": "our DFT code", "energy_above_hull_meV_per_atom": 17, "magnetic_order": "none"}, "run_times": {"this_property": ["Our DFT code, r²SCAN single point with Bader charges (13 atoms, 484 k-points): 51 s on 4 vCPUs (AMD EPYC)."]}}